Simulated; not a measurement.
{"formula": "BaGaSnH", "space_group": "P3m1", "property": "point defect", "of": {"defect": "Si on Ga's site"}, "method": {"name": "r²SCAN supercell at one k-point, searched from several starting structures in PBEsol, corrected for its size, and set against HSE06's band edges", "program": "VASP 6.6.1, with our DFT code for the band edges and the permittivity, and pydefect 0.10.1 for the correction"}, "notes": ["Only the nearest neighbours are listed, so longer bonds may be left out.", "The remaining notes are on the crystal's structure and ground state.", "With spin–orbit coupling a gap in r²SCAN is usually too narrow, so it needn't be nearer the real one than the gap without."], "caution": "Some of these results are doubtful; see the notes after them.", "values": {"host_band_gap_eV": 0.82, "stable_charges": [1, 0], "transition_levels": [{"charges": "+1/0", "above_valence_band_eV": 0.82, "below_conduction_band_eV": 0.0, "kind": "shallow donor"}], "formation_energy_with_fermi_level_at_valence_band_top_eV": {"+1": 0.19, "0": 1.0, "-1": 1.97}, "formation_energy_with_fermi_level_in_mid_gap_eV": 0.6, "growth_for_these_energies": {"chemical_potentials_from_elements_at_0_K_eV": {"Si": 0.0, "Ga": -0.29}, "in_equilibrium_with": ["solid BaSn₂ from the Materials Project", "solid BaGaSi from the Materials Project", "solid BaGaSn (structure by analogy)"]}}, "structure": {"cell": {"a": 4.561, "c": 5.387}, "sites": [["Ba", "1a", 0, 0, 0], ["Ga", "1b", "1/3", "2/3", 0.4172], ["Sn", "1c", "2/3", "1/3", 0.5419], ["H", "1b", "1/3", "2/3", 0.0985]], "relaxed_in": "r²SCAN", "starting_structure": "a calculated one from the Materials Project"}, "ground_state": {"method": "r²SCAN", "program": "our DFT code", "energy_above_hull_meV_per_atom": 0, "magnetic_order": "none"}, "notes_on_the_results": {"notes": ["Charges from +1 to −1 were calculated, in a supercell of 48 atoms whose images lie 10.6 Å apart. There, at one mean-value k-point, away from Γ, VASP relaxed eleven defect structures with PBEsol, and then, with r²SCAN, the best at each charge that the defect held. A relaxation stops, often at its first step in the second functional, once it is predicted to gain under 4 meV more in the first or 8 meV in the second, and that gain is counted. One that runs out of steps may have up to 50 meV left. The size correction (after Kumagai and Oba) uses a static permittivity of 16 to 22 by axis. Across a direct gap of only 0.55 eV that permittivity may be too large, and so the correction too small.", "Aligned by the mean electrostatic potential, HSE06's valence-band top lies 0.12 eV below r²SCAN's, and its conduction-band bottom 0.20 eV above r²SCAN's, whose gap is 0.50 eV with the supercell's settings. These values leave out spin–orbit coupling, which narrows the ground state's gap by 0.13 eV. Unless it is said below, a deep level stays put while those edges move, so its depth changes by that edge's shift.", "The level (+1/0) is shallow: no deeper state of its electron was found by a search that began in PBEsol, and a hydrogen-like model with a calculated band mass of 0.074 free-electron masses binds it by under 0.01 eV. No negative state was found to be stable in the gap (though the crossing (+1/−1) lies only 0.07 eV inside the conduction band).", "At a charge of +1, it has 1 H at 1.56 Å, where Ga had 1 H at 1.72 Å.", "At a charge of −1 it or the atoms near it can rearrange, but the best such structure that was found misses being stable by 0.14 eV where it comes nearest: it has 3 Sn at 2.69 to 2.73 Å and 1 H at 3.14 Å, where Ga had 1 H at 1.72 Å and 3 Sn at 2.72 Å, and one H atom has moved 1.5 Å away from the defect's site.", "By these energies the crystal can't form from H₂ at 1000 K and 1 bar (−0.71 eV for H), so the growth that needs the least of that gas is taken, whether or not it is the best.", "The remaining notes are on the crystal's structure and ground state.", "At its size, the gap in r²SCAN is typically 20 to 40% too narrow, by our tests, and can be under half the real one."], "on_the_method": {"known_error": "Twenty donors' levels were 0.15 eV from measured ones on average, but the seven deeper than 0.1 eV were 0.4 off and the worst 1.4; formation energies were 0.5 eV off for Schottky and Frenkel pairs, nearly all in halides, and a like calculation of neutral oxygen vacancies was 0.8 eV off."}}, "run_times": {"this_property": ["Our DFT code, r²SCAN single point (4 atoms, 5×5×5 k-mesh): 6 s on 4 vCPUs (Intel Xeon).", "Our DFT code, HSE06 single point (4 atoms, 144 k-points): 18 s on 16 vCPUs (Intel Xeon).", "Our DFT code, r²SCAN single point with band energies (4 atoms, 243 k-points, bands at 4 k-points): 8 s on 4 vCPUs (Intel Xeon).", "Our DFT code, r²SCAN DFPT Γ-point phonons, permittivity and Born charges with their ground state (4 atoms, 448 k-points, 1,183-point k-mesh for the density and further k-points of its own for the field's response): 34 s on 16 vCPUs (AMD EPYC).", "pydefect, finite-size charge corrections, 10 runs: 2 to 3 s each on 4 vCPUs (Intel Xeon), summing to 22 s.", "Its runs, timed or not, include those on the perfect crystal, and any on an element, but not those behind its hull of competing phases."]}}